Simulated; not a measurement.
{"formula": "CdSbS2Br", "space_group": "C2/m", "property": "lattice thermal conductivity", "of": {"temperature_K": 600}, "method": {"name": "the phonons' Boltzmann equation with three-phonon, four-phonon and isotope scattering, and wave-like tunnelling between branches, on forces from r²SCAN+rVV10", "program": "The DFT code, phono3py 4.13 and FourPhonon 1.3, with our own scripts for the force constants", "known_error": "In our tests near 300 K, some in PBEsol, crystals that were too anharmonic for this method or had imaginary modes came out at 0.3 to 4 times the measured value."}, "notes": ["An element's sites are numbered in the order in which the structure lists them.", "Wavevectors q are in the reciprocal axes of the conventional cell.", "The values leave out spin–orbit coupling.", "The remaining notes are on the crystal's structure and ground state.", "The gap in r²SCAN+rVV10 is typically 20 to 30% too narrow, by our tests."], "caution": "Some of these results are doubtful; see the notes after them.", "values": {"conductivity_W_per_m_K": null}, "structure": {"cell": {"a": 12.91, "b": 3.931, "c": 9.667, "beta": 91.53}, "sites": [["Cd", "2a", 0, 0, 0], ["Cd", "2c", 0, 0, 0.5], ["Sb", "4i", 0.2858, 0, 0.188], ["S", "4i", 0.084, 0, 0.7589], ["S", "4i", 0.3542, 0, 0.9493], ["Br", "4i", 0.3637, 0, 0.575]], "relaxed_in": "r²SCAN+rVV10", "starting_structure": "a measured one from the Crystallography Open Database"}, "ground_state": {"method": "r²SCAN+rVV10", "program": "dft", "energy_above_hull_meV_per_atom": 0, "magnetic_order": "none"}, "notes_on_the_results": {"notes": ["The conductivity isn't settled, since at 600 K the calculated widths of its phonons are on average 14.5% of their frequencies, and we trust this perturbation theory only up to 8%. The fitted force constants give no imaginary phonon.", "The solution itself came to 0.63 W/(m K), as a mean over directions. That and the figures below may be far off, and count as no values. In our tests, crystals that were too anharmonic mostly came out at 0.4 to 0.9 times their measured conductivities, but CuI at 4 times. The force constants were fitted to the forces in 142 randomly displaced supercells, with Born charges found by perturbation theory with r²SCAN.", "By direction, the solution came to 0.48 W/(m K) along a, 0.96 along b and 0.46 along c, and its principal values are 0.41, 0.53 and 0.96. The lowest lies 39° from c.", "The heat capacity is 1.67 MJ/(m³ K). In displacements as large as classical thermal motion's, the cubic forces are 27% of the harmonic ones. The strongest bonds set that figure, which says little of a loosely held atom. Over all the modes, most of which carry little heat, the phonons' widths are on average 14.5% of their frequencies. Four-phonon collisions make 24% of the scattering of those that carry the heat.", "Half of the heat is carried by phonons below 36 cm⁻¹, and nine tenths below 148, in a spectrum that reaches 330. Half is carried by free paths of over 3.5 nm, in modes that hold 1.3% of the heat capacity. Half is carried by phonons that are faster than 1.8 km/s, and half by those that live longer than 2.1 ps. These medians follow whichever modes still carry the heat, so more scattering can raise them. Those figures are of the mean over directions. In the worst one, half of the heat is carried by modes that hold 0.24% of the heat capacity, and the carriers' velocities have a median component that way of 1.1 km/s, and their lifetimes a median of 5.2 ps. In the best, those are 1.7%, 1.4 km/s and 1.5 ps.", "By frequency, in steps of 25 cm⁻¹ from zero, the shares of the heat are 34, 30, 13, 7, 3, 2, 3, 1 and 2%, with 4% above 225. By branch, counted from the lowest at each wavevector, the first 6 carry 21, 19, 17, 5, 5 and 4%, and the other 24 together 29%.", "These are the 8 modes with the largest shares of the heat on this mesh of 1,050 wavevectors, each with its number of equivalent wavevectors, its frequency, speed and lifetime, and their joint share: branch 3 at q = (0, 1/15, 0), ×2, 24 cm⁻¹, 4.1 km/s, 11 ps, 3.6%; branch 3 at q = (1/5, 0, 0), ×2, 18 cm⁻¹, 3.4 km/s, 16 ps, 3.0%; branch 1 at q = (0, 0, 1/7), ×2, 10 cm⁻¹, 1.9 km/s, 40 ps, 2.1%; branch 3 at q = (0, 1/15, 1/7), ×4, 28 cm⁻¹, 3.7 km/s, 4.5 ps, 1.8%; branch 1 at q = (1/5, 1/15, 0), ×4, 15 cm⁻¹, 1.9 km/s, 16 ps, 1.7%; branch 2 at q = (0, 0, 1/7), ×2, 10 cm⁻¹, 2.0 km/s, 26 ps, 1.7%; branch 1 at q = (1/5, 0, 0), ×2, 10 cm⁻¹, 2.0 km/s, 23 ps, 1.6%; branch 3 at q = (0, 0, 1/7), ×2, 16 cm⁻¹, 3.2 km/s, 9.8 ps, 1.5%. The modes nearest Γ also stand for the longer waves that the mesh misses, so their shares, and those of the lowest frequencies, depend on the mesh. The four-phonon rates are sampled at random, so the lifetime and share of a mode that is scattered mostly that way can be far off.", "It would be 21% higher without four-phonon scattering, the same with one isotope of each element, and the same by relaxation times, which treat every collision as resisting the flow. Tunnelling between modes gives 45% of it, or 0.28 W/(m K), which is left out of the shares of the heat above. Our own correction for the longest sound waves, which phono3py's mesh samples poorly, gives 7% of the conductivity. In grains of 100 nm, whose walls scatter every phonon, it is 0.60 W/(m K), or 95% as much. That includes 0.28 W/(m K) of tunnelling, which was calculated again with the walls' scattering added to the modes' widths. Of the heat in those grains, tunnelling aside, half is carried below 41 cm⁻¹ and nine tenths below 156, and the lowest three branches carry 52%. With tunnelling, the conductivity within such a grain is 0.44 W/(m K) along a, 0.92 along b and 0.42 along c. Tunnelling isn't calculated again for the mean values without four-phonon scattering and with one isotope of each element, but is held at 0.28 W/(m K).", "By the fitted force constants, the lowest optical mode at Γ is 31 cm⁻¹, moving the atoms mostly along b, with 96% of its kinetic energy on Sb; and the lowest mode of the waves that double the cell, at q = (0, 0, 1/2), is 23 cm⁻¹, moving the atoms mostly along b, with 62% of its kinetic energy on Sb, 23% on Cd (23% on Cd1) and 15% on S. Under 40 cm⁻¹ the fit can be off by tens of cm⁻¹, and can hide a weak instability. A mode can be low because its atoms are heavy, so these shares needn't show which atom is held most loosely.", "At 600 K its phonons are strongly damped. Heat then also shifts their frequencies, which is left out, and can change the value by a third or more.", "Its harmonic spectrum, by frozen waves, leaves it unsettled whether any mode is imaginary."]}, "run_times": {"this_property": ["Drawing of randomly displaced supercells: 2 s on 4 vCPUs (AMD EPYC).", "r²SCAN+rVV10 single point, 128 runs: from 7 s (40 atoms, 2×2×2 k-mesh) to 37 s (50 atoms, 24 k-points) on 16 vCPUs (AMD EPYC), summing to 26 min.", "r²SCAN+rVV10 single point, 18 runs (30 atoms, 2×2×2 k-mesh): 10 to 19 s each on 4 vCPUs (AMD EPYC), summing to 4.1 min.", "r²SCAN DFPT permittivity and Born charges with their ground state (10 atoms, 81 k-points, further k-points of its own for the field's response): 31 s on 16 vCPUs (AMD EPYC).", "phono3py and FourPhonon, phonon Boltzmann transport with three-phonon scattering and randomly sampled four-phonon processes, after a fit of force constants to given forces (10 atoms, 1,050 three-phonon q-points): 25 min on 16 vCPUs (AMD EPYC).", "Together these used 14 vCPU-hours."]}}